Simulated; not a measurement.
{"formula": "CsTlSiSe2S", "space_group": "C2/m", "property": "refractive index and optical absorption", "method": {"name": "r²SCAN+rVV10 by independent particles, moved to HSE06's gap, without excitons, local fields, phonons or spin–orbit coupling", "program": "dft", "known_error": "In our tests on 54 crystals with direct gaps over 1.2 eV, it missed the refractive index measured below the gap by 3% on average, while Abbe numbers were about a quarter too high, and absorption near the edge was often only half the measured."}, "notes": ["If p, d or f levels of Tl form a band edge, spin–orbit coupling mixes them, which can brighten a weak or forbidden transition, though not one that parity forbids, and can shrink the spread between polarisations.", "The onsets share the error of HSE06's gap. In our tests on 150 semiconductors to which it gave 1 to 4 eV, HSE06 missed the measured gap by 0.3 eV on average, and was up to about 1 eV too narrow in ionic ones.", "Coordinates of k are in the reciprocal axes of the conventional cell.", "The remaining notes are on the crystal's structure and ground state.", "The gap in r²SCAN+rVV10 is typically 20 to 30% too narrow, by our tests."], "caution": "Some of these results are doubtful; see the notes after them.", "structure": {"cell": {"a": 13.774, "b": 7.013, "c": 10.093, "beta": 128.64}, "sites": [["Cs", "4i", 0.2188, 0, 0.8364], ["Tl", "4i", 0.4004, 0, 0.6214], ["Si", "4i", 0.1123, 0, 0.1808], ["Se", "4i", 0.1115, 0, 0.4007], ["Se", "4i", 0.3045, 0, 0.2601], ["S", "4g", 0, 0.2297, 0]], "relaxed_in": "r²SCAN+rVV10", "starting_structure": "a calculated one from the Open Quantum Materials Database"}, "values": {"refractive_index_at_long_wavelengths": 2.28, "electronic_permittivity": 5.19, "refractive_index_at_589_nm": 2.42, "refractive_index_at_589_nm_by_polarisation": {"along b": 2.33, "at 20° from a": 2.41, "at 58° from c": 2.53}, "birefringence_at_long_wavelengths": 0.168, "birefringence_at_589_nm": 0.191, "abbe_number": 11, "onset_of_direct_absorption_at_1_per_μm_eV": 3.26, "onset_above_band_gap_eV": 0.19, "onset_of_direct_absorption_at_10_per_μm_eV": 3.44, "direct_absorption_at_589_nm_per_μm": 0, "efficiency_of_an_ideal_solar_cell_0.5_μm_thick_by_direct_absorption_percent": 2.3}, "ground_state": {"method": "r²SCAN+rVV10", "program": "dft", "energy_above_hull_meV_per_atom": 0, "magnetic_order": "none"}, "notes_on_the_results": {"notes": ["Every transition is moved up by 0.41 eV, which makes the least direct gap 3.23 eV, as in HSE06. The band gap in HSE06 is 3.07 eV, and without phonons nothing is absorbed between the two.", "The transition across r²SCAN+rVV10's least direct gap, at the zone-boundary point k = (0.5, 0.5, 0), is forbidden or nearly so: its Kane energy 2|p|²/m is under 0.01 eV. The first transition at that point whose mean Kane energy is 1 eV or more lies 0.21 eV higher.", "Some polarisation reaches 1 per μm at 3.23 eV, and at 3.34 eV all of them do, a spread of 0.10 eV. The first polarisation lies along b and the last at 22° from c, 90° apart.", "Up to 10 eV, the mean ε₂, smoothed by 0.1 eV, has peaks of 7.0 at 4.6 eV, 6.3 at 6.0 eV and 6.9 at 7.6 eV.", "Sunlight (AM1.5G) offers 1.5 mA/cm² above the band gap of 3.07 eV, of which a film 500 nm thick on a mirror, with no reflection at its front, absorbs 0.9 by direct transitions. With only the radiative loss of a perfect absorber with that gap, a film's efficiency would be 2.3%.", "Spin–orbit coupling, which is left out, narrows the least direct gap by 0.15 eV, and may move the onsets by as much."]}, "run_times": {"this_property": ["HSE06 single point with band energies (12 atoms, 36 k-points, bands at 6 k-points): 61 s on 16 vCPUs (Intel Xeon).", "r²SCAN+rVV10 single point with independent-particle optics (12 atoms, 45 k-points, 131 bands, k·p interpolation between the k-points): 92 s on 4 vCPUs (Intel Xeon).", "r²SCAN+rVV10 single point with independent-particle optics (12 atoms, 45 k-points, 1 k-point for the optics, 28 empty bands): 48 s on 4 vCPUs (Intel Xeon).", "Together these used 26 vCPU-minutes."]}}